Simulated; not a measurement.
{"formula": "CsAgBaBr4", "space_group": "P2_1/m", "property": "effective masses", "method": {"name": "r²SCAN+rVV10 without spin–orbit coupling or phonons, as the bare bands' conductivity masses, averaged over each edge's carriers at 300 K", "program": "The DFT code and BoltzTraP2 26.3.1", "known_error": "In our tests against HSE06 with spin–orbit coupling, r²SCAN's mean masses were 8% off for the electrons of 12 semiconductors and 13% off for the holes of nine, which were mostly too light."}, "notes": ["A carrier's mass is the harmonic mean over directions.", "The distance to the next band is the least at one k-point, among the states within 0.1 eV of the edge.", "Coordinates of k are in the reciprocal axes of the conventional cell.", "The remaining notes are on the crystal's structure and ground state.", "r²SCAN+rVV10 puts Cu's and Ag's filled d levels too high, so such a compound's gap is typically 1 to 2 eV too narrow, and can close."], "structure": {"cell": {"a": 7.306, "b": 7.383, "c": 9.888, "beta": 110.47}, "sites": [["Cs", "2e", 0.2304, 0.25, 0.0562], ["Ag", "2e", 0.7707, 0.25, 0.691], ["Ba", "2e", 0.2391, 0.25, 0.5577], ["Br", "2e", 0.5677, 0.25, 0.409], ["Br", "2e", 0.5903, 0.25, 0.8753], ["Br", "4f", 0.035, 0.5146, 0.7236]], "relaxed_in": "r²SCAN+rVV10", "starting_structure": "a calculated one from the Alexandria database"}, "values": {"electron_mass_mₑ": 0.41, "electron_masses_by_direction_mₑ": {"at 2° from c": 0.39, "along b": 0.4, "at 2° from the normal to the bc plane": 0.46}, "electron_density_of_states_mass_mₑ": 0.4, "effective_density_of_conduction_states_at_300_K_per_cm3": 6.4e+18, "conduction_bottom_at": "Γ", "distance_to_the_next_conduction_band_eV": 1.19, "hole_mass_mₑ": 1.6, "hole_masses_by_direction_mₑ": {"along b": 0.57, "at 2° from the normal to the bc plane": 12, "at 2° from c": 23}, "hole_density_of_states_mass_mₑ": 3.6, "effective_density_of_valence_states_at_300_K_per_cm3": 1.7e+20, "valence_top_at": "zone-boundary point k = (0.5, 0, 0)", "distance_to_the_next_valence_band_eV": 0.0}, "ground_state": {"method": "r²SCAN+rVV10", "program": "dft", "energy_above_hull_meV_per_atom": 38, "magnetic_order": "none"}, "run_times": {"this_property": ["r²SCAN+rVV10 single point with band energies, 6 runs (14 atoms, 24 k-points): from 12 s (bands at 35 k-points) to 49 s (bands at 320 k-points) on 16 vCPUs (Intel Xeon), summing to 3.1 min.", "BoltzTraP2, band interpolation and Boltzmann transport (14 atoms, 5 bands, 538 irreducible k-points): 13 s on 4 vCPUs (AMD EPYC).", "Together these used 50 vCPU-minutes."]}}